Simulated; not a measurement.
{"formula": "Pd3SnO6", "space_group": "Cmmm", "property": "plasma frequency and Fermi velocity", "method": {"name": "r²SCAN", "program": "The DFT code and BoltzTraP2 26.3.1", "known_error": "In our tests on 28 metals, its plasma frequencies missed the measured ones by 13% in the median and were mostly too high, most of all in the magnets Fe and FeSn, at 1.7 and 2.6 times the measured."}, "notes": ["BoltzTraP2 interpolated the bands from 396 irreducible k-points. The sums over the Fermi surface are at 300 K, without spin–orbit coupling. The plasma frequency is Drude's, unscreened. All electrons are taken to have one mean free path λ, which isn't calculated. Correlations that make electrons heavier are left out.", "These are the figures of the magnetic order that is given, and can change much with that order.", "The remaining notes are on the crystal's structure and ground state.", "Without a U, r²SCAN can turn an insulating oxide or halide with moments into a metal.", "r²SCAN can give a metal moments that are too large, or that the real one lacks, and can choose the wrong order."], "values": {"plasma_frequency_eV": 1.82, "rms_fermi_velocity_1e5_m_per_s": 2.02, "resistivity_times_mean_free_path_1e-16_ohm_m2": 34.1, "lowest_plasma_frequency_eV": 0.63, "highest_plasma_frequency_eV": 2.35, "resistivity_times_mean_free_path_along_best_axis_1e-16_ohm_m2": 21.5, "resistivity_times_mean_free_path_along_worst_axis_1e-16_ohm_m2": 331}, "structure": {"cell": {"a": 6.995, "b": 10.01, "c": 3.34}, "sites": [["Pd", "2a", 0, 0, 0], ["Pd", "4f", 0.25, 0.25, 0.5], ["Sn", "2b", 0.5, 0, 0], ["O", "4j", 0, 0.3648, 0.5], ["O", "8p", 0.2162, 0.1258, 0]], "relaxed_in": "r²SCAN", "starting_structure": "a calculated one from the Alexandria database"}, "ground_state": {"method": "r²SCAN", "program": "dft", "energy_above_hull_meV_per_atom": 114, "magnetic_order": "antiferromagnetic"}, "notes_on_the_results": {"notes": ["The plasma frequency is 2.35 eV along c, 2.00 along a and 0.63 along b, with a root mean square of 1.82. On their own k-mesh, these sums have 0.36 states per eV and atom at the Fermi level.", "The resistivity times λ is 21.5 × 10⁻¹⁶ Ω m² along c, 26.0 along a and 331 along b, with a harmonic mean of 34.1."]}, "run_times": {"this_property": ["r²SCAN single point with band energies, 5 runs (20 atoms, 384 k-points, spin-polarised): from 39 s (bands at 72 k-points) to 71 s (bands at 320 k-points) on 16 vCPUs (AMD EPYC), summing to 4.7 min.", "BoltzTraP2, band interpolation and Boltzmann transport, 3 runs (20 atoms, 12 bands): from 3 s (72 irreducible k-points) to 4 s (396 irreducible k-points) on 4 vCPUs (AMD EPYC), summing to 11 s.", "Together these used 76 vCPU-minutes."]}}